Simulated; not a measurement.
{"formula": "CaMg2Ni9", "space_group": "R-3m", "property": "magnetic ground state among collinear orders", "method": {"name": "r²SCAN", "program": "dft", "known_error": "On metals of V to Ni other than oxides and halides in our tests, it told rightly whether a magnet has a net moment or is an antiferromagnet in 82 of 96, made strong magnets' net moments 14% too large on average, and gave moments to 13 of 22 that have no magnetic order. Its competing phases and elements may have used one too. Put on one zero, their energies agreed within 0.13 meV per atom in nine of ten, but about one magnetic run in fifty ended in another state."}, "notes": ["The moments are spins alone, and a site's is that within a sphere whose radius is about 0.4 of its atom's shortest bond.", "A label such as Ni1 counts that element's sites, in the structure's order.", "Moments that are too large can reverse the polarisation's sign, as they do in iron.", "In our tests r²SCAN made most magnetic metals' net moments too large, a few by over half. A weak moment can be several times too large, and even a large one may not be real."], "caution": "Some of these results are doubtful; see the notes after them.", "values": {"magnetic_order": "ferromagnetic", "kind_of_order_is_decided_in_this_method": true, "net_moment_μB_per_formula_unit": 3.86, "magnetisation_T": 0.29, "site_moments_μB": {"Ca": -0.04, "Ni1": 0.39, "Ni2": 0.55, "Ni3": 0.5}, "spin_polarisation_at_fermi_level_percent": -50, "list_of_orders": [{"order": "parallel spins", "energy_meV_per_magnetic_atom": 0}, {"order": "spins opposed in none of the Ni3–Ni3 pairs at 2.39 Å and all at 3.93 Å (0.4 μB on only 7/9 of the Ni)", "energy_meV_per_magnetic_atom": 17.6}, {"order": "spins opposed in none of the Ni3–Ni3 pairs at 2.39 Å, half of the Ni2–Ni3 pairs at 2.41 Å and all of the Ni3–Ni3 pairs at 3.93 Å (0.2 μB on only 8/9 of the Ni)", "energy_meV_per_magnetic_atom": 19.3}]}, "structure": {"cell": {"a": 4.821, "c": 23.338}, "sites": [["Ca", "3a", 0, 0, 0], ["Mg", "6c", 0, 0, 0.1434], ["Ni", "3b", 0, 0, 0.5], ["Ni", "6c", 0, 0, 0.3336], ["Ni", "18h", 0.1654, 0.8346, 0.2491]], "relaxed_in": "r²SCAN", "starting_structure": "a calculated one from the Materials Project"}, "ground_state": {"method": "r²SCAN", "program": "dft", "energy_above_hull_meV_per_atom": 0}, "notes_on_the_results": {"notes": ["By their coarse meshes of k-points, the list's energies can be several meV off.", "The polarisation is averaged over about 0.1 eV, and is negative since it favours the minority spin.", "This is the lowest state found from 13 collinear starts. The list's distances and energies, per Ni, are from rougher runs with fewer k-points, on the structure relaxed from parallel spins. With the two compared states relaxed and with the full k-points, the best other state lies 17.5 meV per Ni higher. The list leaves out further states, from +19.3 up."]}}